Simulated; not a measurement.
{"formula": "Ag6ClF7", "space_group": "R3", "property": "effective masses", "method": {"name": "r²SCAN without spin–orbit coupling or phonons, as the bare bands' conductivity masses, averaged over each edge's carriers at 300 K", "program": "The DFT code and BoltzTraP2 26.3.1"}, "notes": ["A carrier's mass is the harmonic mean over directions.", "The distance to the next band is the least at one k-point, among the states within 0.1 eV of the edge.", "Values are capped at 50 mₑ. A heavier mass is only rough, and the interpolation's noise can make it far too light.", "Coordinates of k are in the reciprocal axes of the conventional cell.", "The remaining notes are on the crystal's structure and ground state.", "r²SCAN puts Cu's and Ag's filled d levels too high, so such a compound's gap is typically 1 to 2 eV too narrow, and can close."], "caution": "Some of these results are doubtful; see the notes after them.", "values": {"electron_mass_mₑ": 4.0, "electron_masses_by_direction_mₑ": {"in the ab plane": 2.7, "along c": "over 50"}, "electron_density_of_states_mass_mₑ": 16, "effective_density_of_conduction_states_at_300_K_per_cm3": 1.6e+21, "conduction_bottom_at": "near k = (0.25, −0.21, 0.58)", "distance_to_the_next_conduction_band_eV": 1.58, "hole_mass_mₑ": 1.7, "hole_masses_by_direction_mₑ": {"in the ab plane": 1.2, "along c": 14}, "hole_density_of_states_mass_mₑ": 7.9, "effective_density_of_valence_states_at_300_K_per_cm3": 5.5e+20, "valence_top_at": "near k = (0.34, −0.33, 1.21)", "distance_to_the_next_valence_band_eV": 0.0}, "structure": {"cell": {"a": 6.919, "c": 15.675}, "sites": [["Ag", "9b", 0.0039, 0.3151, 0], ["Ag", "9b", 0.0238, 0.6865, 0.1512], ["Cl", "3a", 0, 0, 0.4019], ["F", "3a", 0, 0, 0.0493], ["F", "9b", 0.029, 0.384, 0.5101], ["F", "9b", 0.0813, 0.6792, 0.3061]], "relaxed_in": "r²SCAN", "starting_structure": "a calculated one from the Alexandria database"}, "ground_state": {"method": "r²SCAN", "program": "dft", "energy_above_hull_meV_per_atom": 40, "magnetic_order": "none"}, "notes_on_the_results": {"notes": ["Electrons, whose edge lies at a point near k = (0.25, −0.21, 0.58): 2.70 mₑ in the ab plane and 84 along c, with a harmonic mean of 3.99. Their density-of-states mass, with all bands and valleys, is 15.8 mₑ. At the edge's own wavevector, the next band lies 2.56 eV higher. Among the states within 0.1 eV of the edge, that vertical distance falls to about 1.58 eV.", "HSE06 puts the conduction bottom near k = (0.22, −0.19, 0.91), so the electrons' masses may differ from these.", "Spin–orbit coupling may invert these bands, which would make these masses false.", "The remaining notes are on the crystal's structure and ground state.", "Started from a learned potential's guess instead, DFT relaxes the crystal into another form, with space group R3 and 16.21 Å³ per atom, which is 9 meV per atom lower, and which the energy above the hull doesn't count."], "on_the_method": {"known_error": "We have no test on bands as narrow as its electrons', whose masses depend strongly on the functional, and whose real carriers often hop as small polarons, while in our tests the holes' masses of nine semiconductors were 13% off HSE06's."}}, "run_times": {"this_property": ["r²SCAN single point with band energies, 5 runs (14 atoms, 5×5×5 k-mesh): from 14 s (bands at 56 k-points) to 78 s (bands at 267 k-points) on 16 vCPUs, summing to 3.5 min.", "r²SCAN single point with band energies (14 atoms, 5×5×5 k-mesh, bands at 2 k-points): 9 s on 4 vCPUs (AMD EPYC).", "BoltzTraP2, band interpolation and Boltzmann transport (14 atoms, 4 bands, 570 irreducible k-points): 6 s on 4 vCPUs (Intel Xeon).", "Together these used 57 vCPU-minutes."]}}